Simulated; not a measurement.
{"molecule": "Si(OMe)3(OtBu)", "what": "How (tert-butoxy)trimethoxysilane ionises, takes up an electron and breaks into ions, in the gas", "formula": "C7H18O4Si", "ligands": {"OMe": "methoxo", "OtBu": "tert-butoxo"}, "about": "Each species is calculated as one molecule in vacuum, in its lowest form found. Molecules are chosen to fill series, and some have never been made.", "series": ["The ions of Si(OtBu)X3, in the gas", "The ions of Si(OMe)3X, in the gas", "The ions of Si(OMe)ₙ(OtBu), in the gas", "Ions by the loss of X from Si(OtBu)X3, in the gas", "Ions by the loss of OMe from Si(OMe)3X, in the gas", "Ions by the loss of OtBu from Si(OtBu)X3, in the gas", "Ions by the loss of X from Si(OMe)3X, in the gas", "Ions by the loss of OtBu from Si(OMe)ₙ(OtBu), in the gas"], "method": {"program": "PySCF 2.15.1, with density fitting. Our own code converges most of its orbitals, by direct minimisation, moves the atoms, and does some of its sums in a faster order.", "structures": "Relaxed in ωB97X-D3(BJ) and def2-TZVP (def2-SVP on C and H past 12 atoms), with core potentials beyond Kr, and with diffuse s and p functions for an anion. Differences of its forces gave the harmonic vibrations. Hirshfeld's charges and spins rest on spherical, spin-restricted Hartree–Fock atoms in their ground configurations, with fractional fillings.", "search": "A neutral's shapes, conformers and spins were searched with the learned potential OrbMol-v2, and then with DFT. Each ion was relaxed in its likely spins, first in def2-SVP, from the neutral's structure, from forms that the potential proposed and, with up to 8 atoms, from stretched and bent ones. It's the lowest form that any start reached, even if its bonds changed. Other isomers weren't searched for, and may lie lower.", "energies": "Differences of single points on those structures, with all electrons and scalar relativity (X2C), in x2c-TZVPPall with diffuse s, p and d functions (on H, x2c-TZVPall with a diffuse s). Each electronic state is the lowest found in ωB97X-D3(BJ), and the other methods start from it. Open shells are unrestricted, and so is a singlet where that was found to lower it. The main method is ωB97M-V, whose VV10 term is added after convergence, and B2GP-PLYP is a double hybrid. Each species has the spin that is lowest in ωB97M-V, unless all three other functionals put another lower. PBE0, and r²SCAN more so, tend to spread a hole or an extra electron too widely, which makes such ions too stable. An anion counts only if it holds its electron, in ωB97M-V and at its own structure, since the energy of one that doesn't depends on the basis.", "shared_terms": "Every method's value includes the same spin–orbit shift, from two-component X2C with Boettger's screening, in a split-valence basis, with 30% exact and 70% non-collinear Slater exchange, whose spin part is scaled where a transition metal's spin would otherwise change. In tests that scaling itself lowered a state by up to 0.14 eV (2% of an ionisation energy), and which states had it isn't recorded. The shift can also miss much of a degenerate level's lowering, which matters most in small radicals of heavy metals. Adiabatic values and thresholds are for 0 K, with the same unscaled zero-point energies. Vertical ones have none. An affinity is positive where the anion lies below the neutral.", "neutrals_whose_search_was_refined_in_PBE0-D3(BJ)_in_dft": ["Si(OMe)3(OtBu)", "Si(OMe)2(OtBu)", "OCH3", "Si(OMe)3", "OtBu"]}, "checks_against_measurements": ["On 58 measured vertical ionisation energies of main-group molecules (all closed-shell, and mostly halides, hydrides and organics), ωB97M-V is off by a mean of 0.14 eV (1.3%), which passes the limit of 3% that was set beforehand, as do its trends. It had no case like this one, so this counts as unchecked.", "On 34 measured adiabatic ionisation energies of main-group molecules (mostly small hydrides, halides and alkyls, and none of Ga, In, Sn or Zn), ωB97M-V is off by a mean of 0.16 eV (1.6%), which passes the limit of 3% that was set beforehand, as do its trends. It had no case like this one, so this counts as unchecked.", "On 16 measured thresholds of dissociative ionisation (of halomethanes, three hydrides and three carbonyls), ωB97M-V is off by a mean of 0.25 eV (2.1%), which passes the limit of 3% that was set beforehand, as do its trends. It had no case like this one, so this counts as unchecked.", "Vertical affinities and the other thresholds have no check of their own."], "check_of_the_search": "120 of these molecules, of up to 25 atoms, were drawn at random and calculated again from other starts, with twice the search. Of 63 main-group ones, 59 kept their ionisation energies and adiabatic affinity within 0.05 eV (about 0.5% of an ionisation energy), and in 1 a value changed by over 0.2 eV or only one search found the ion. Of 57 with a transition metal, 54 kept their ionisation energies and adiabatic affinity within 0.05 eV (about 0.5% of an ionisation energy), and in none a value changed by over 0.2 eV or only one search found the ion.", "check_in_a_second_code": "Psi4 1.11 repeated ωB97M-V's single points for 56 small molecules drawn at random, from its own first guess and with no search for the electronic state. Of 99 adiabatic ionisation energies and affinities, 88 agree within 0.02 eV (about 0.2% of an ionisation energy, or 1% of an affinity), and 9 differ by over 0.1 eV. In 8 of those Psi4's total energies are the higher, as they would be if it stopped in a higher state. The median difference is 0.3 meV. ", "ionisation": {"vertical_ionisation_energy": {"eV": {"ωB97M-V": 10.1, "PBE0-D3(BJ)": 9.6, "r²SCAN-D4": 9.12, "B2GP-PLYP-D3(BJ)": 10.24}, "agreement": "They agree on its sign, and span 1.12 eV (11% of ωB97M-V's).", "of_which_eV": {"spin–orbit": 0.0}}, "adiabatic_ionisation_energy": {"eV": {"ωB97M-V": 9.18, "PBE0-D3(BJ)": 8.99, "r²SCAN-D4": 8.81, "B2GP-PLYP-D3(BJ)": 9.16}, "agreement": "They agree on its sign, and span 0.37 eV (4% of ωB97M-V's).", "of_which_eV": {"zero-point": -0.07, "spin–orbit": 0.0}}, "the_ion's_relaxation_from_the_neutral's_structure_in_ωB97M-V_eV": -0.85, "the_orbital_that_is_emptied_in_ωB97M-V": {"percent_on": {"O 2p": 66, "C 2p": 24, "H 1s": 6}, "rms_radius_Å": 1.9, "without_that_electron_it_is_a": "doublet"}}, "attachment": {"notes": ["At the neutral's structure, Si(OMe)3(OtBu)⁻ isn't bound in these calculations, so no vertical affinity is given.", "No form of Si(OMe)3(OtBu)⁻ was found that holds its electron and lies less than 1 eV above Si(OMe)3(OtBu), in ωB97X-D3(BJ) and without zero-point energy."]}, "breaking": {"a_threshold_is": "The least energy that an electron has to bring, for two parts at rest in their lowest forms. An ion can appear later than that, since no barrier or rate of breaking is calculated, and attachment happens only at the molecule's resonances, which aren't calculated either. A negative threshold means that the step gives out energy. To break a bond into neutrals or an ion pair, an electron usually has to excite the molecule first, which can take several eV more than the energy given. Only the breaks that are listed were calculated, and another, such as one within a ligand or the loss of H2 or HX, may need less.", "breaks": [{"parts": [{"species": "Si(OMe)2(OtBu)", "name": "(tert-butoxo)dimethoxosilicon", "spins": {"Si(OMe)2(OtBu)": "doublet", "Si(OMe)2(OtBu)⁺": "singlet", "Si(OMe)2(OtBu)⁻": "singlet"}, "in_ωB97M-V_eV": {"adiabatic ionisation energy": 5.68, "adiabatic electron affinity": 1.51}}, {"species": "OCH3", "name": "methoxy radical", "spins": {"OCH3": "doublet", "OCH3⁺": "singlet", "OCH3⁻": "singlet"}, "in_ωB97M-V_eV": {"adiabatic ionisation energy, to OCH3⁺ (rearranged)": 7.17, "adiabatic electron affinity": 1.46}, "notes": ["OCH3⁺ has 1 stretched or broken C–H bond (1.89 Å) and 1 new O–H contact at a bonding distance (0.98 Å).", "In the search's def2-SVP, the lowest form with the neutral's bonds is a triplet 3.5 eV higher, which may not be a minimum."]}], "thresholds": [{"bond dissociation energy at 0 K": "Si(OMe)3(OtBu) → Si(OMe)2(OtBu) + OCH3", "eV": {"ωB97M-V": 5.38, "PBE0-D3(BJ)": 5.03, "r²SCAN-D4": 4.97, "B2GP-PLYP-D3(BJ)": 5.33}, "agreement": "They agree on its sign, and span 0.41 eV (8% of ωB97M-V's).", "of_which_eV": {"zero-point": -0.21, "spin–orbit": 0.0}}, {"dissociative ionisation": "e⁻ + Si(OMe)3(OtBu) → Si(OMe)2(OtBu)⁺ + OCH3 + 2 e⁻", "eV": {"ωB97M-V": 11.06, "PBE0-D3(BJ)": 10.92, "r²SCAN-D4": 10.9, "B2GP-PLYP-D3(BJ)": 11.04}, "agreement": "They agree on its sign, and span 0.16 eV (1% of ωB97M-V's).", "of_which_eV": {"zero-point": -0.16, "spin–orbit": 0.0}, "dissociation_energy_of_Si(OMe)3(OtBu)⁺_into_these_in_ωB97M-V_eV": 1.88}, {"dissociative ionisation": "e⁻ + Si(OMe)3(OtBu) → Si(OMe)2(OtBu) + OCH3⁺ (rearranged) + 2 e⁻", "eV": {"ωB97M-V": 12.55, "PBE0-D3(BJ)": 12.39, "r²SCAN-D4": 12.41, "B2GP-PLYP-D3(BJ)": 12.5}, "agreement": "They agree on its sign, and span 0.16 eV (1% of ωB97M-V's).", "of_which_eV": {"zero-point": -0.09, "spin–orbit": 0.0}, "dissociation_energy_of_Si(OMe)3(OtBu)⁺_into_these_in_ωB97M-V_eV": 3.37}, {"dissociative attachment": "e⁻ + Si(OMe)3(OtBu) → Si(OMe)2(OtBu)⁻ + OCH3", "eV": {"ωB97M-V": 3.87, "PBE0-D3(BJ)": 3.76, "r²SCAN-D4": 3.77, "B2GP-PLYP-D3(BJ)": 4.06}, "agreement": "They agree on its sign, and span 0.30 eV (8% of ωB97M-V's).", "of_which_eV": {"zero-point": -0.28, "spin–orbit": 0.0}}, {"dissociative attachment": "e⁻ + Si(OMe)3(OtBu) → Si(OMe)2(OtBu) + OCH3⁻", "eV": {"ωB97M-V": 3.92, "PBE0-D3(BJ)": 3.65, "r²SCAN-D4": 3.58, "B2GP-PLYP-D3(BJ)": 3.83}, "agreement": "They agree on its sign, and span 0.34 eV (9% of ωB97M-V's).", "of_which_eV": {"zero-point": -0.24, "spin–orbit": 0.0}}, {"ion pair": "e⁻ + Si(OMe)3(OtBu) → Si(OMe)2(OtBu)⁺ + OCH3⁻ + e⁻", "eV": {"ωB97M-V": 9.6, "PBE0-D3(BJ)": 9.54, "r²SCAN-D4": 9.51, "B2GP-PLYP-D3(BJ)": 9.54}, "agreement": "They agree on its sign, and span 0.09 eV (1% of ωB97M-V's).", "of_which_eV": {"zero-point": -0.19, "spin–orbit": 0.0}}]}, {"parts": [{"species": "Si(OMe)3", "name": "trimethoxosilicon", "spins": {"Si(OMe)3": "doublet", "Si(OMe)3⁺": "singlet", "Si(OMe)3⁻": "singlet"}, "in_ωB97M-V_eV": {"adiabatic ionisation energy": 5.95, "adiabatic electron affinity": 1.53}}, {"species": "OtBu", "name": "tert-butoxyl radical", "spins": {"OtBu": "doublet", "OtBu⁺": "singlet", "OtBu⁻": "singlet"}, "in_ωB97M-V_eV": {"adiabatic electron affinity": 1.78}, "notes": ["OtBu⁺ has 1 stretched or broken C–C bond (2.40 Å) and 1 new C–O contact at a bonding distance (1.47 Å).", "In the search's def2-SVP, the lowest form with the neutral's bonds is a triplet 3.6 eV higher, which may not be a minimum."]}], "thresholds": [{"bond dissociation energy at 0 K": "Si(OMe)3(OtBu) → Si(OMe)3 + OtBu", "eV": {"ωB97M-V": 5.49, "PBE0-D3(BJ)": 5.14, "r²SCAN-D4": 5.07, "B2GP-PLYP-D3(BJ)": 5.44}, "agreement": "They agree on its sign, and span 0.42 eV (8% of ωB97M-V's).", "of_which_eV": {"zero-point": -0.16, "spin–orbit": 0.0}}, {"dissociative ionisation": "e⁻ + Si(OMe)3(OtBu) → Si(OMe)3⁺ + OtBu + 2 e⁻", "eV": {"ωB97M-V": 11.44, "PBE0-D3(BJ)": 11.31, "r²SCAN-D4": 11.29, "B2GP-PLYP-D3(BJ)": 11.42}, "agreement": "They agree on its sign, and span 0.15 eV (1% of ωB97M-V's).", "of_which_eV": {"zero-point": -0.1, "spin–orbit": 0.0}, "dissociation_energy_of_Si(OMe)3(OtBu)⁺_into_these_in_ωB97M-V_eV": 2.26}, {"dissociative ionisation": "e⁻ + Si(OMe)3(OtBu) → Si(OMe)3 + OtBu⁺ (rearranged) + 2 e⁻", "eV": {"ωB97M-V": 11.32, "PBE0-D3(BJ)": 11.04, "r²SCAN-D4": 11.0, "B2GP-PLYP-D3(BJ)": 11.25}, "agreement": "They agree on its sign, and span 0.32 eV (3% of ωB97M-V's).", "of_which_eV": {"zero-point": -0.11, "spin–orbit": 0.0}, "dissociation_energy_of_Si(OMe)3(OtBu)⁺_into_these_in_ωB97M-V_eV": 2.14}, {"dissociative attachment": "e⁻ + Si(OMe)3(OtBu) → Si(OMe)3⁻ + OtBu", "eV": {"ωB97M-V": 3.96, "PBE0-D3(BJ)": 3.83, "r²SCAN-D4": 3.85, "B2GP-PLYP-D3(BJ)": 4.15}, "agreement": "They agree on its sign, and span 0.32 eV (8% of ωB97M-V's).", "of_which_eV": {"zero-point": -0.23, "spin–orbit": 0.0}}, {"dissociative attachment": "e⁻ + Si(OMe)3(OtBu) → Si(OMe)3 + OtBu⁻", "eV": {"ωB97M-V": 3.71, "PBE0-D3(BJ)": 3.47, "r²SCAN-D4": 3.36, "B2GP-PLYP-D3(BJ)": 3.61}, "agreement": "They agree on its sign, and span 0.35 eV (9% of ωB97M-V's).", "of_which_eV": {"zero-point": -0.21, "spin–orbit": 0.0}}, {"ion pair": "e⁻ + Si(OMe)3(OtBu) → Si(OMe)3⁺ + OtBu⁻ + e⁻", "eV": {"ωB97M-V": 9.67, "PBE0-D3(BJ)": 9.64, "r²SCAN-D4": 9.58, "B2GP-PLYP-D3(BJ)": 9.59}, "agreement": "They agree on its sign, and span 0.09 eV (1% of ωB97M-V's).", "of_which_eV": {"zero-point": -0.15, "spin–orbit": 0.0}}]}], "notes": ["In ωB97M-V the lowest dissociative ionisation here is e⁻ + Si(OMe)3(OtBu) → Si(OMe)2(OtBu)⁺ + OCH3 + 2 e⁻, at 11.06 eV. It's the lowest in the other methods too.", "In ωB97M-V the lowest dissociative attachment here is e⁻ + Si(OMe)3(OtBu) → Si(OMe)3 + OtBu⁻, at 3.71 eV. It's the lowest in the other methods too."]}, "structures": [{"species": "Si(OMe)3(OtBu)", "spin": "singlet", "in_ωB97X-D3(BJ)": {"parts": [{"part": "Si", "count": 1, "Hirshfeld_charge_e": 0.54}, {"part": "OMe", "count": 3, "distances_Å": {"Si–O": 1.633}, "Hirshfeld_charge_e": -0.15}, {"part": "OtBu", "count": 1, "distances_Å": {"Si–O": 1.622}, "Hirshfeld_charge_e": -0.12}], "angles_degrees": {"O–Si–O": [107, 109, 113, 115]}, "zero_point_energy_eV": 7.004, "atoms_Å": "Si 0.000 0.000 0.000; C -0.807 -1.067 2.308; O -0.100 -1.214 1.087; H -0.738 -2.013 2.865; H -0.377 -0.258 2.920; H -1.873 -0.842 2.128; C -2.049 -0.648 -1.573; O -1.428 0.310 -0.729; H -1.434 -0.847 -2.465; H -2.215 -1.601 -1.042; H -3.024 -0.248 -1.892; C 2.353 -0.915 -0.859; O 1.032 -0.496 -1.160; H 2.933 -0.099 -0.393; H 2.848 -1.205 -1.798; H 2.349 -1.779 -0.174; C 1.547 3.380 1.278; C 0.499 2.700 0.399; C -0.890 3.290 0.650; C 0.881 2.807 -1.078; O 0.482 1.319 0.811; H 1.608 4.456 1.050; H 2.537 2.929 1.109; H 1.288 3.259 2.340; H -1.642 2.767 0.042; H -0.907 4.361 0.394; H -1.160 3.180 1.712; H 0.133 2.312 -1.715; H 1.859 2.336 -1.260; H 0.942 3.864 -1.379"}}, {"species": "Si(OMe)3(OtBu)⁺", "spin": "doublet", "⟨S²⟩_in_ωB97M-V": 0.75, "starts_relaxed": {"by the learned potential": 40, "by DFT": 3}, "in_ωB97X-D3(BJ)": {"parts": [{"part": "Si", "count": 1, "Hirshfeld_charge_e": 0.6, "Hirshfeld_spin": 0.02}, {"part": "OMe", "count": 2, "distances_Å": {"Si–O": 1.597}, "Hirshfeld_charge_e": -0.06, "Hirshfeld_spin": 0.0}, {"part": "OMe", "count": 1, "distances_Å": {"Si–O": 1.609}, "Hirshfeld_charge_e": -0.06, "Hirshfeld_spin": 0.01}, {"part": "OtBu", "count": 1, "distances_Å": {"Si–O": 1.743}, "Hirshfeld_charge_e": 0.56, "Hirshfeld_spin": 0.95}], "angles_degrees": {"O–Si–O": [100, 105, 106, 112, 114, 117]}, "zero_point_energy_eV": 6.935, "atoms_Å": "Si 0.000 0.000 0.000; C -0.993 -1.227 2.212; O -0.040 -1.105 1.152; H -0.930 -2.251 2.605; H -0.754 -0.516 3.017; H -2.015 -1.041 1.847; C -2.135 -0.521 -1.558; O -1.398 0.372 -0.705; H -1.545 -0.763 -2.455; H -2.389 -1.447 -1.022; H -3.060 -0.010 -1.856; C 2.284 -1.196 -0.918; O 1.205 -0.253 -1.016; H 3.220 -0.651 -0.733; H 2.357 -1.730 -1.876; H 2.106 -1.914 -0.105; C 1.350 3.611 1.218; C 0.461 2.751 0.325; C -1.128 3.301 0.621; C 0.691 2.875 -1.171; O 0.353 1.502 0.813; H 1.273 4.669 0.937; H 2.391 3.280 1.067; H 1.094 3.485 2.278; H -1.787 2.666 0.019; H -1.066 4.340 0.273; H -1.310 3.218 1.697; H -0.064 2.326 -1.750; H 1.680 2.450 -1.401; H 0.680 3.932 -1.466"}}], "run_times": ["ωB97X-D3(BJ) relaxations of a neutral species, with its vibrations, and its single points in four functionals and with spin–orbit coupling, and its ions at that structure, its Hartree–Fock orbitals and its dipole in small fields, in PySCF (30 atoms): 1,624 s on 16 vCPUs (AMD EPYC).", "search over the ions' shapes, conformers and spins, with the learned potential OrbMol-v2, 5 runs (5 to 30 atoms): 34 to 401 s each on 4 vCPUs (AMD EPYC).", "ωB97X-D3(BJ) relaxations of a cation, with its vibrations, and its single points in four functionals and with spin–orbit coupling, in PySCF (30 atoms): 2,788 s on 16 vCPUs (AMD EPYC).", "ωB97X-D3(BJ) relaxations of an anion, in PySCF (30 atoms): 1,216 s on 16 vCPUs (AMD EPYC).", "ωB97X-D3(BJ) relaxations of a neutral species, with its vibrations, and its single points in four functionals and with spin–orbit coupling, and its ions at that structure, its Hartree–Fock orbitals and its dipole in small fields, in PySCF, 2 runs (16 to 25 atoms): 677 to 2,334 s each on 8 vCPUs (AMD EPYC, Intel Xeon).", "ωB97X-D3(BJ) relaxations of a cation, with its vibrations, and its single points in four functionals and with spin–orbit coupling, in PySCF, 2 runs (16 to 25 atoms): 380 to 1,583 s each on 8 vCPUs (AMD EPYC, Intel Xeon).", "ωB97X-D3(BJ) relaxations of an anion, with its vibrations, and its single points in four functionals and with spin–orbit coupling, in PySCF, 2 runs (16 to 25 atoms): 639 to 2,422 s each on 8 vCPUs (AMD EPYC).", "ωB97X-D3(BJ) relaxations of a neutral species, with its vibrations, and its single points in four functionals and with spin–orbit coupling, and its ions at that structure, its Hartree–Fock orbitals and its dipole in small fields, in PySCF, 2 runs (5 to 14 atoms): 64 to 989 s each on 4 vCPUs (AMD EPYC).", "ωB97X-D3(BJ) relaxations of a cation, with its vibrations, and its single points in four functionals and with spin–orbit coupling, in PySCF, 2 runs (5 to 14 atoms): 71 to 421 s each on 4 vCPUs (AMD EPYC).", "ωB97X-D3(BJ) relaxations of an anion, with its vibrations, and its single points in four functionals and with spin–orbit coupling, in PySCF, 2 runs (5 to 14 atoms): 70 to 438 s each on 4 vCPUs (AMD EPYC)."]}